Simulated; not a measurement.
{"formula": "Ba3Mg2Cu2P4", "space_group": "P-3m1", "property": "Seebeck coefficient against doping and temperature", "of": {"carriers": "holes"}, "method": {"name": "Boltzmann equation at a constant relaxation time, on r²SCAN's bands with spin–orbit coupling", "program": "The DFT code and BoltzTraP2 26.3.1", "known_error": "In our tests on 18 doped crystals with gaps under 1 eV in r²SCAN, it missed 76 measured coefficients by 24 μV/K in the median, and nine in ten by under 100. Our checks add no k-points between the lines that a note describes, so a value can occasionally be off by several times what they show, above all where many bands cross near an edge, as in a supercell."}, "notes": ["The undoped values hang on the gap, and the coefficient above all on the assumption that electrons and holes have the same relaxation time.", "Each mass is that of one parabolic band with as many holes and the same conductivity or Seebeck coefficient. Those are of the holes alone, and count the undoped crystal's own among them.", "While one sign of carrier conducts, the coefficient depends on how the relaxation time changes with energy, and not on its length. The second set of values has scattering in proportion to the density of states, which in doped crystals missed measurements by more, nearly always falling short, and sometimes had the wrong sign.", "Doping only moves the Fermi level in the static crystal's bands, which is crude at 10²¹ per cm³. Phonon drag and polarons are left out, and whether the crystal can be so doped or so heated isn't calculated."], "caution": "Some of these results are doubtful; see the notes after them.", "structure": {"cell": {"a": 4.276, "c": 16.753}, "sites": [["Ba", "1a", 0, 0, 0], ["Ba", "2c", 0, 0, 0.2706], ["Mg", "2d", "1/3", "2/3", 0.4442], ["Cu", "2d", "1/3", "2/3", 0.8645], ["P", "2d", "1/3", "2/3", 0.1353], ["P", "2d", "1/3", "2/3", 0.6018]], "relaxed_in": "r²SCAN", "starting_structure": "a calculated one, made by putting other elements into a structure from the Materials Project or the Crystallography Open Database and relaxing it with the learned potential PET-OMat"}, "values": {"net_doping_per_cm3": [1e+18, 1e+19, 1e+20, 1e+21], "seebeck_coefficient_microvolt_per_K": {"300 K": [408, 254, 89, 30], "600 K": [94, 204, 145, 51], "900 K": [56, 90, 169, 70]}, "seebeck_coefficient_with_scattering_by_density_of_states_microvolt_per_K": {"300 K": [383, 209, 77, 28], "600 K": [229, 241, 113, 29], "900 K": [164, 171, 133, 32]}, "seebeck_coefficient_by_axis_microvolt_per_K": {"a": {"300 K": [409, 254, 89, 30], "600 K": [99, 207, 145, 51], "900 K": [59, 93, 169, 70]}, "c": {"300 K": [null, null, null, null], "600 K": [-358, -310, null, null], "900 K": [-308, -311, null, null]}}, "conductivity_over_relaxation_time_1e18_per_ohm_m_s": {"300 K": [0.072, 0.65, 6.4, 43], "600 K": [0.71, 0.97, 6.1, 42], "900 K": [2.5, 2.7, 6.1, 41]}, "conductivity_over_relaxation_time_by_axis_1e18_per_ohm_m_s": {"a": {"300 K": [0.11, 0.98, 9.6, 64], "600 K": [1.0, 1.5, 9.2, 63], "900 K": [3.8, 4.0, 9.2, 61]}, "c": {"300 K": [0.00089, null, null, null], "600 K": [0.022, 0.014, null, null], "900 K": [0.065, 0.056, 0.024, null]}}, "undoped_seebeck_coefficient_microvolt_per_K": {"300 K": 125, "600 K": 74, "900 K": 51}, "undoped_seebeck_coefficient_with_scattering_by_density_of_states_microvolt_per_K": {"300 K": 387, "600 K": 223, "900 K": 163}, "undoped_seebeck_coefficient_by_axis_microvolt_per_K": {"a": {"300 K": 137, "600 K": 79, "900 K": 55}, "c": {"300 K": -513, "600 K": -359, "900 K": -308}}, "undoped_conductivity_over_relaxation_time_1e18_per_ohm_m_s": {"300 K": 0.024, "600 K": 0.69, "900 K": 2.5}, "undoped_conductivity_over_relaxation_time_by_axis_1e18_per_ohm_m_s": {"a": {"300 K": 0.036, "600 K": 1.0, "900 K": 3.7}, "c": {"300 K": 0.0013, "600 K": 0.024, "900 K": 0.066}}, "undoped_carriers_of_each_sign_per_cm3": {"300 K": 2.4e+17, "600 K": 7.2e+18, "900 K": 2.8e+19}, "fermi_level_below_the_valence_band_top_eV": {"300 K": [-0.07, 0.0, 0.1, 0.43], "600 K": [-0.08, -0.05, 0.09, 0.43], "900 K": [-0.07, -0.06, 0.06, 0.42]}, "conductivity_mass_in_electron_masses": {"300 K": [0.42, 0.43, 0.44, 0.66], "600 K": [0.45, 0.45, 0.46, 0.67], "900 K": [0.48, 0.48, 0.5, 0.69]}, "seebeck_mass_in_electron_masses": {"300 K": [0.69, 0.7, 0.67, 1.0], "600 K": [0.67, 0.67, 0.63, 0.87], "900 K": [0.66, 0.66, 0.65, 0.8]}, "highest_power_factor_over_relaxation_time_1e10_W_per_m_K2_s": {"300 K": 5.9, "600 K": 13, "900 K": 23}, "doping_at_that_power_factor_per_cm3": {"300 K": 5e+19, "600 K": 9e+19, "900 K": 6e+20}, "seebeck_coefficient_at_that_power_factor_microvolt_per_K": {"300 K": 141, "600 K": 150, "900 K": 94}, "with_a_coefficient_of_at_least_100_microvolt_per_K": {"highest_power_factor_over_relaxation_time_1e10_W_per_m_K2_s": {"900 K": 23}, "doping_at_that_power_factor_per_cm3": {"900 K": 5e+20}, "seebeck_coefficient_at_that_power_factor_microvolt_per_K": {"900 K": 101}}, "gap_of_these_bands_eV": 0.25}, "ground_state": {"method": "r²SCAN", "program": "dft", "energy_above_hull_meV_per_atom": 8, "magnetic_order": "none"}, "notes_on_the_results": {"notes": ["The undoped crystal's own electrons and holes change the coefficient by 10 μV/K or more up to 10¹⁸ per cm³ at 300 K, up to 10¹⁹ at 600 K and up to 10²⁰ at 900 K, and the second set's often at heavier doping and lower temperature too. Those values hang on the gap, and on giving electrons and holes the same relaxation time. r²SCAN usually makes a gap too narrow. HSE06 gives these bands a gap of 0.72 eV.", "The bands have a gap of 0.25 eV, against a gap of 0.28 eV without spin–orbit coupling.", "The sums count the calculated bands' states within 1.2 eV of the band edges, with BoltzTraP2's limit on the Fermi function's argument (fd._FD_XMAX) set to 60. For the second set, our script finds the mean squared velocity at each energy in bins of 0.005 meV, on up to eight randomly shifted k-meshes.", "BoltzTraP2 interpolated the bands from 975 k-points that symmetry leaves distinct, and misses further points near the edges by about 1 meV. The crystal's lattice planes lie up to 16.8 Å apart, so each k-point near a band edge was put on a line of 16 across the zone, at right angles to those planes. As a check, the sums were repeated with lines of half as many, and with a Fourier series that is smoother from one line to the next, and on a coarser mesh of the interpolated bands, each time with other random shifts. That changes the given tables of Seebeck coefficients and conductivities by 4% or less, with a coefficient's size taken as at least 86 μV/K and at most 500. Any that it changes by over 5%, or doesn't give, is null, as is an axis's coefficient wherever its conductivity is. So is any mass or power factor that rests on one, or itself changes by over 10%, or whose best doping isn't settled.", "The values without an axis are for grains of all orientations side by side. It can conduct under 5% as well along c as it does at best, so the coefficient there is of little use, and a few carriers of the other sign can set it.", "The highest power factor is sought among the dopings of 10¹⁷ to 10²¹ per cm³ that give the coefficient the carriers' own sign, and leave the Fermi level within 0.5 eV of the gap. At 900 K its coefficient is under 100 μV/K in size, so the carriers' own conduction of heat would leave a poor thermoelectric.", "The remaining notes are on the crystal's structure and ground state.", "In r²SCAN, a gap as narrow as this crystal's is often half the real one, or less."]}, "run_times": {"this_property": ["r²SCAN+SOC single point with band energies, 3 runs (11 atoms, 98 k-points): from 14 s (bands at 27 k-points) to 26 s (bands at 96 k-points) on 16 vCPUs, summing to 59 s.", "r²SCAN+SOC single point with band energies, 4 runs (11 atoms, 98 k-points, bands at 211 k-points): 57 to 75 s each on 16 vCPUs (Intel Xeon), summing to 4.2 min.", "BoltzTraP2, band interpolation and Boltzmann transport, 4 runs (11 atoms, 9 bands): from 7 s (495 irreducible k-points) to 33 s (975 irreducible k-points) on 4 vCPUs (AMD EPYC), summing to 87 s.", "Together these used 90 vCPU-minutes."]}}